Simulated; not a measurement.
{"material": "amorphous SnO₂", "defect": "Ni in place of Sn", "method": "These results are calculated by density functional theory, in the hybrid HSE06 unless a key names another functional. The film is modelled by 6 periodic cells, with no surface, which were chosen from 8 for a low energy and a wide gap. First the learned potential PET-MAD-S 1.6 quenched them from the melt at about 60 K/ps, with springs to keep hot anions from pairing. r²SCAN then aged each by keeping whichever of over 100 local disturbances lowered it, and r²SCAN+rVV10 relaxed it to zero stress. Plain r²SCAN then relaxed its atoms once more. Each site is a random Sn atom of a cell. The film only relaxes about the defect, and isn't melted or annealed with it, so an impurity that was there during growth may be bonded otherwise. Our plane-wave PAW DFT code relaxed each charge at fixed volume and spin, first in r²SCAN (500 eV) from distorted starts and from the neighbouring charges' structures, and then in HSE06 (450 eV) from the best of those, and at some sites also from the bond that two holes make in the cell with nothing added, at the k-point (¼, ¼, ¼), with Γ too for the band edges. Spin–orbit coupling and zero-point motion are left out. Charged cells have Kumagai and Oba's correction, and vertical levels that of Gake et al., both in our own code, with the film's dielectric constants from perturbation theory in r²SCAN, at Γ in one to three of its cells. A carrier that is trapped away from the defect gets a point charge of its own, even in a neutral cell. Where such a neutral has one pair and no spin, the defect's point charge is shifted by the dipole of the ions' moves. With a distant carrier the correction is rough, and can be off by more than the error stated below.", "known_error": "In our tests, mostly on vacancies, H and main-group guests in oxides and nitrides, a site's thermodynamic level in HSE06 moved by 0.05 eV in VASP at the same structures (root mean square), by 0.2 in a cell four times as large, and by 0.2 with 60% more starts, which moved a mean of six sites by 0.1. Most hardly moved, and a few by 1 eV or more. Those starts moved HSE06's vertical levels by 0.4 eV, and formation energies in both HSE06 and r²SCAN by 0.2, apart from two sites in Si₃N₄. Where we compared them, HSE06's gaps of such cells lay from about 1.5 eV under measured ones (SiO₂ and AlN) to about 1 over (Nb₂O₅), so whether a level near an edge is in a real film's gap isn't settled.", "check_against_measurements": "In HSE06, eleven vertical levels in amorphous oxides were 0.9 eV from measured absorption, photoemission and detrapping energies (root mean square), which misses our bar of 0.6, though an absorption also has the attraction that these leave out. The error in a change was 1.2 eV, against 2.1 for predicting none. HSE06's thermodynamic levels in two silicate glasses failed against redox potentials in melts: under 80% of pairs were in order, and changes were worse than predicting none. A melt compensates each charge and these cells don't, and the errors follow the defect's charge, by about 1 eV for each unit.", "definitions": "A level is the Fermi level at which two relaxed charges are equal in energy, whatever barrier lies between them. A vertical level keeps the atoms of its first charge, and has no attraction between electron and hole. Each method's edges are its own highest filled and lowest empty levels of the same cell with nothing added. They can be tail states, and they and the film's own traps can lie on the miscoordinated atoms that a fast quench leaves. U is the level at which a charge gains an electron less that at which it loses one. It is given only at sites where every carrier is on or beside the defect, and the spin on the Ni changes in both steps with no bond between anions made or broken, so its mean needn't be the difference of the mean levels. A carrier counts as spread if under about half of it lies in a sphere of 15 atoms' volume. So small a cell can't hold a shallow, hydrogen-like state. A state with no unpaired electron is spin-restricted. Each method has its own state of each charge, which is the lowest that it found before any correction, except that one with a spread carrier has to be 0.7 eV lower to count, and one with a carrier trapped elsewhere 0.5 eV. Charges that weren't tried can be lower, as the film itself can trap further carriers. A bond is any contact within 0.45 Å of the covalent radii's sum that no third atom bridges at over 80°. But two cations, or two anions, that have two N or O neighbours in common count as bonded only if they share a filled orbital near the gap. Formation energies have the Fermi level at the method's own valence edge, and exchange atoms with fcc Ni and grey Sn. They leave out what the glass itself gained, where undoing the defect shows a gain. If the Ni held all the change, its formal valence would be the charge plus 4.", "charges_tried": ["+1", "0", "−1", "−2", "−3"], "sites": 6, "levels": [{"charges": "+1/0", "above_valence_edge_in_hse06_ev": null, "below_conduction_edge_in_hse06_ev": null, "above_valence_edge_by_site_in_hse06_ev": [1.49, 1.81, 1.71, 1.12, 1.67, null], "above_valence_edge_where_all_carriers_are_on_or_beside_the_defect_in_hse06_ev": null, "above_valence_edge_in_r2scan_ev": null, "notes_on_hse06": ["At 2 of the 6 sites a carrier lies mainly on the film's atoms beyond the defect's first neighbours at charge +1, in a trap that the film has anyway or that the defect made.", "At 2 of the 6 sites the spin changes on the atoms beside the Ni, and hardly on the Ni itself.", "At 1 of the 6 sites there is no value, as at charge +1 and 0 two holes may do better in the bond that they make in the cell with nothing added, which the search didn't settle."]}, {"charges": "0/−1", "above_valence_edge_in_hse06_ev": null, "below_conduction_edge_in_hse06_ev": null, "above_valence_edge_by_site_in_hse06_ev": [1.02, 1.26, 2.53, 1.79, 2.53, null], "above_valence_edge_in_r2scan_ev": null, "notes_on_hse06": ["At 2 of the 6 sites it lies above the conduction edge, so charge −1 is at best metastable.", "At 1 of the 6 sites the spin changes on the atoms beside the Ni, and hardly on the Ni itself.", "At 1 of the 6 sites there is no value, as at charge 0 two holes may do better in the bond that they make in the cell with nothing added, which the search didn't settle."]}, {"charges": "−1/−2", "above_valence_edge_in_hse06_ev": {"mean": 1.65, "standard_deviation": 0.37, "sites": 6}, "below_conduction_edge_in_hse06_ev": {"mean": 0.65, "standard_deviation": 0.41, "sites": 6}, "above_valence_edge_by_site_in_hse06_ev": [1.77, 2.27, 1.77, 1.45, 1.28, 1.37], "above_valence_edge_in_r2scan_ev": {"mean": 1.25, "standard_deviation": 0.34, "sites": 6}, "notes_on_hse06": ["At 1 of the 6 sites it lies above the conduction edge, so charge −2 is at best metastable."]}, {"charges": "−2/−3", "above_valence_edge_in_hse06_ev": null, "below_conduction_edge_in_hse06_ev": null, "above_valence_edge_by_site_in_hse06_ev": [null, null, null, null, null, null], "notes_on_hse06": ["At all 6 sites there is no value, as a carrier is spread over the cell at charge −3."]}, {"charges": "+1/−1", "above_valence_edge_in_hse06_ev": null, "below_conduction_edge_in_hse06_ev": null, "above_valence_edge_by_site_in_hse06_ev": [1.25, 1.54, 2.12, 1.46, 2.1, null], "above_valence_edge_where_all_carriers_are_on_or_beside_the_defect_in_hse06_ev": null, "above_valence_edge_in_r2scan_ev": null, "notes_on_hse06": ["At 2 of the 6 sites a carrier lies mainly on the film's atoms beyond the defect's first neighbours at charge +1, in a trap that the film has anyway or that the defect made.", "At 1 of the 6 sites there is no value, as at charge +1 two holes may do better in the bond that they make in the cell with nothing added, which the search didn't settle."]}, {"charges": "0/−2", "above_valence_edge_in_hse06_ev": null, "below_conduction_edge_in_hse06_ev": null, "above_valence_edge_by_site_in_hse06_ev": [1.39, 1.77, 2.15, 1.62, 1.9, null], "above_valence_edge_in_r2scan_ev": null, "notes_on_hse06": ["At 1 of the 6 sites neither charge is the lowest anywhere in the gap.", "At 1 of the 6 sites there is no value, as at charge 0 two holes may do better in the bond that they make in the cell with nothing added, which the search didn't settle."]}], "vertical_levels": [{"from_charge": "+1", "to_charge": "0", "above_valence_edge_in_hse06_ev": null, "below_conduction_edge_in_hse06_ev": null, "above_valence_edge_by_site_in_hse06_ev": [null, null, null, 2.31, null, null], "notes_on_hse06": ["At 5 of the 6 sites there is no value, as a carrier lay away from the defect, the orbital nearest the gap wasn't the defect's, the changed state wasn't found on it, a calculation failed, or a relaxed state is in doubt. Any mean leaves such sites out.", "At 1 of the 6 sites it lies within the conduction band."]}, {"from_charge": "0", "to_charge": "+1", "above_valence_edge_in_hse06_ev": null, "below_conduction_edge_in_hse06_ev": null, "above_valence_edge_by_site_in_hse06_ev": [null, 0.1, -0.01, 0.08, -0.19, null], "notes_on_hse06": ["At 2 of the 6 sites there is no value, as a carrier lay away from the defect, the orbital nearest the gap wasn't the defect's, the changed state wasn't found on it, a calculation failed, or a relaxed state is in doubt. Any mean leaves such sites out.", "At 2 of the 6 sites it lies within the valence band."]}, {"from_charge": "0", "to_charge": "−1", "above_valence_edge_in_hse06_ev": {"mean": 2.6, "sites": 1}, "below_conduction_edge_in_hse06_ev": {"mean": -0.18, "sites": 1}, "above_valence_edge_by_site_in_hse06_ev": [2.6, null, null, null, null, null], "notes_on_hse06": ["At 1 of the 6 sites it lies within the conduction band.", "At 5 of the 6 sites there is no value, as a carrier lay away from the defect, the orbital nearest the gap wasn't the defect's, the changed state wasn't found on it, a calculation failed, or a relaxed state is in doubt. Any mean leaves such sites out."]}, {"from_charge": "−1", "to_charge": "−2", "above_valence_edge_in_hse06_ev": {"mean": 2.93, "standard_deviation": 0.39, "sites": 6}, "below_conduction_edge_in_hse06_ev": {"mean": -0.62, "standard_deviation": 0.35, "sites": 6}, "above_valence_edge_by_site_in_hse06_ev": [3.22, 3.14, 3.31, 2.27, 2.91, 2.71], "notes_on_hse06": ["At all 6 sites it lies within the conduction band."]}, {"from_charge": "−2", "to_charge": "−1", "above_valence_edge_in_hse06_ev": {"mean": 0.75, "standard_deviation": 0.43, "sites": 4}, "below_conduction_edge_in_hse06_ev": {"mean": 1.54, "standard_deviation": 0.52, "sites": 4}, "above_valence_edge_by_site_in_hse06_ev": [0.49, 1.38, 0.52, 0.6, null, null], "notes_on_hse06": ["At 2 of the 6 sites there is no value, as a carrier lay away from the defect, the orbital nearest the gap wasn't the defect's, the changed state wasn't found on it, or a calculation failed. Any mean leaves such sites out."]}], "states_in_hse06": [{"charge": "+1", "sites_by_where_its_carriers_lie": null, "sites_where_it_is_the_lowest_of_the_charges_tried_somewhere_in_the_gap": 5, "sites_where_the_lowest_charge_is_unknown_as_one_has_no_energy": 1, "sites_by_unpaired_electrons": null, "sites_by_element_with_most_spin": null, "sites_with_a_new_bond_between_anions": null, "spin_on_the_added_Ni_where_the_state_has_unpaired_electrons": null, "bonds_of_the_added_Ni": null, "formation_energy_in_r2scan_ev": null}, {"charge": "0", "sites_by_where_its_carriers_lie": null, "sites_where_it_is_the_lowest_of_the_charges_tried_somewhere_in_the_gap": 3, "sites_where_the_lowest_charge_is_unknown_as_one_has_no_energy": 1, "sites_by_unpaired_electrons": null, "sites_by_element_with_most_spin": null, "sites_with_a_new_bond_between_anions": null, "spin_on_the_added_Ni_where_the_state_has_unpaired_electrons": null, "bonds_of_the_added_Ni": null, "formation_energy_in_r2scan_ev": null}, {"charge": "−1", "sites_by_where_its_carriers_lie": {"on or beside the defect": 6}, "sites_where_it_is_the_lowest_of_the_charges_tried_somewhere_in_the_gap": 2, "sites_where_the_lowest_charge_is_unknown_as_one_has_no_energy": 1, "sites_by_unpaired_electrons": {"1": 3, "3": 3}, "sites_by_element_with_most_spin": {"Ni": 6}, "spin_on_the_added_Ni_where_the_state_has_unpaired_electrons": {"mean": 1.52, "standard_deviation": 0.61, "sites": 6}, "bonds_of_the_added_Ni": {"O": {"mean_number": 5.0, "mean_length_angstrom": 1.96}}, "formation_energy_in_r2scan_ev": {"mean": 4.69, "standard_deviation": 0.13, "sites": 6}}, {"charge": "−2", "sites_by_where_its_carriers_lie": {"on or beside the defect": 6}, "sites_where_it_is_the_lowest_of_the_charges_tried_somewhere_in_the_gap": 4, "sites_where_the_lowest_charge_is_unknown_as_one_has_no_energy": 1, "sites_by_unpaired_electrons": {"2": 6}, "sites_by_element_with_most_spin": {"Ni": 6}, "spin_on_the_added_Ni_where_the_state_has_unpaired_electrons": {"mean": 1.77, "standard_deviation": 0.02, "sites": 6}, "bonds_of_the_added_Ni": {"O": {"mean_number": 5.2, "mean_length_angstrom": 2.1}}, "formation_energy_in_r2scan_ev": {"mean": 5.94, "standard_deviation": 0.33, "sites": 6}}, {"charge": "−3", "sites_by_where_its_carriers_lie": {"some spread over the cell": 6}, "sites_where_it_is_the_lowest_of_the_charges_tried_somewhere_in_the_gap": 0, "sites_where_the_lowest_charge_is_unknown_as_one_has_no_energy": 1}], "film": {"cells": 6, "atoms_in_a_cell": {"O": 70, "Sn": 35}, "atoms_of_all_its_cells_by_number_of_bonds_in_r2scan": {"O": {"2": 32, "3": 369, "4": 19}, "Sn": {"5": 31, "6": 161, "7": 18}}, "density_in_r2scan_rvv10_g_per_cm3": 6.65, "static_dielectric_constant_in_r2scan": 14.85, "electronic_dielectric_constant_in_r2scan": 4.44, "gap_in_hse06_ev": 2.31, "gap_in_r2scan_ev": 1.22, "cells_found_to_trap_one_hole_stably_with_nothing_added_in_hse06": "6 of 6", "level_of_that_hole_above_valence_edge_in_hse06_ev": {"mean": 0.95, "standard_deviation": 0.16, "sites": 6}, "cells_found_to_trap_one_electron_stably_with_nothing_added_in_hse06": "0 of 6"}, "run_times": ["a batch of r²SCAN relaxations in our DFT code, 177 runs (105 atoms): 14 to 1,665 s each on 16 vCPUs (AMD EPYC, Intel Xeon).", "a batch of r²SCAN single points in our DFT code, 6 runs (105 atoms): 9 to 14 s each on 16 vCPUs (AMD EPYC).", "a batch of HSE06 relaxations in our DFT code, 53 runs (105 atoms): 98 to 7,290 s each on 16 vCPUs (AMD EPYC).", "a batch of HSE06 single points in our DFT code, 12 runs (105 atoms): 34 to 1,297 s each on 16 vCPUs (AMD EPYC).", "a further HSE06 relaxation in our DFT code, 4 runs (105 atoms): 88 to 1,439 s each on 16 vCPUs (Intel Xeon).", "a further HSE06 relaxation in our DFT code, 7 runs (105 atoms): 142 to 2,502 s each on 8 vCPUs (Intel Xeon).", "a further r²SCAN relaxation in our DFT code, 2 runs (105 atoms): 56 to 86 s each on 16 vCPUs (Intel Xeon).", "a further r²SCAN relaxation in our DFT code, 3 runs: 40 to 96 s each on 8 vCPUs (Intel Xeon)."]}